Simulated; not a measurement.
{"formula": "RbNaBeI4", "space_group": "P2_1/m", "property": "orbital make-up of the electronic states", "method": {"name": "r²SCAN+rVV10, with Löwdin's projections of the states", "program": "our DFT code", "known_error": "In our tests on 61 crystals, our DFT code and VASP agreed within 0.05 eV on a centre and 1 point on a share nine times in ten, but another choice of orbitals often changes a share by 10 to 60% of itself, and typically moves a centre by 0.1 eV, or by 0.3 for an early metal's d and 0.7 for a metal's p."}, "notes": ["Our DFT code projects the states on free atoms' orbitals, made orthogonal by Löwdin's method, and our own script averages over energy, so counts and shares are approximate.", "A shell's centre is the mean energy of the middle 80% of its filled states, over all its element's atoms, and its marks are the means around their 10% and 90% points. Its count includes its share of the bonds, so a formally empty shell has one too.", "Energies are from the valence-band top, and states are counted down to −17 eV. A shell may have gaps between its marks, so its centre is a mean and needn't be a level. Weight in a distant band can pull a mark far out, and the centre too.", "The shares of the highest filled and the lowest empty state are means over any states that are degenerate with them. Those within 0.3 eV can differ, since a flatter band nearby can outweigh that state.", "These states are calculated without spin–orbit coupling, which would split I 5p and Rb 4p.", "The remaining notes are on the crystal's structure and ground state.", "The gap of a halide in r²SCAN+rVV10 is typically 25 to 35% too narrow, by our tests.", "With spin–orbit coupling a gap in r²SCAN+rVV10 is usually too narrow, so it needn't be nearer the real one than the gap without."], "caution": "Some of these results are doubtful; see the notes after them.", "values": {"filled_shells": {"Rb 4p": {"electrons_per_atom": 6.0, "centre_eV": -10.2, "lower_mark_eV": -10.2, "upper_mark_eV": -10.2}, "I 5p": {"electrons_per_atom": 5.4, "centre_eV": -1.41, "lower_mark_eV": -3.0, "upper_mark_eV": -0.4}}, "shares_within_0.3_eV_of_the_valence_band_top_percent": {"I 5p": 99, "the rest": 1}, "shares_within_0.3_eV_of_the_conduction_band_bottom_percent": {"I 5p": 8, "the rest": 92}, "shares_of_the_highest_filled_state_percent": {"I 5p": 99, "the rest": 1}, "shares_of_the_lowest_empty_state_percent": {"I 5p": 1, "the rest": 99}}, "structure": {"cell": {"a": 7.254, "b": 7.843, "c": 9.549, "beta": 108.54}, "sites": [["Rb", "2e", 0.2457, 0.25, 0.4359], ["Na", "2e", 0.2703, 0.25, 0.9443], ["Be", "2e", 0.7073, 0.25, 0.8163], ["I", "2e", 0.8905, 0.25, 0.6417], ["I", "2e", 0.9191, 0.25, 0.067], ["I", "4f", 0.5053, 0.5033, 0.2274]], "relaxed_in": "r²SCAN+rVV10", "starting_structure": "a calculated one from the Alexandria database"}, "ground_state": {"method": "r²SCAN+rVV10", "program": "our DFT code", "energy_above_hull_meV_per_atom": 15, "magnetic_order": "none"}, "notes_on_the_results": {"notes": ["The highest energy at which Rb 4p holds most of the states is −10.09 eV, and the next band begins 6.00 eV above that.", "The rest of the states lies in shells that aren't named, such as most elements' outer s, or in no orbital, as between the atoms. At the conduction-band bottom it is so large that the named shells are a poor description. Most metals' empty p shells aren't projected on, so their neighbours' counts and shares take in part of that weight."]}, "run_times": {"this_property": ["Our DFT code, r²SCAN+rVV10 single point with density of states (14 atoms, 48 k-points, 336-point k-mesh for the density of states): 50 s on 16 vCPUs (Intel Xeon)."]}}